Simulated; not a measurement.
{"formula": "Na3TlCl4", "space_group": "Pmmm", "property": "effective masses", "method": {"name": "r²SCAN+rVV10 without spin–orbit coupling or phonons, as the bare bands' conductivity masses, averaged over each edge's carriers at 300 K", "program": "The DFT code and BoltzTraP2 26.3.1", "known_error": "Without spin–orbit coupling, masses in compounds of Tl, Pb, Bi, Po or At can be far off, and in our tests on two lead chalcogenides were about four times the measured ones or more."}, "notes": ["A carrier's mass is the harmonic mean over directions.", "The distance to the next band is the least at one k-point, among the states within 0.1 eV of the edge.", "Spin–orbit coupling on its heavy atoms can change the masses markedly.", "Coordinates of k are in the reciprocal axes of the conventional cell.", "The remaining notes are on the crystal's structure and ground state.", "Without spin–orbit coupling, the gap in r²SCAN+rVV10 of a halide of Tl or Pb is typically about 10% too narrow.", "With spin–orbit coupling a gap in r²SCAN+rVV10 is usually too narrow, so it needn't be nearer the real one than the gap without."], "structure": {"cell": {"a": 4.017, "b": 5.92, "c": 8.369}, "sites": [["Na", "1a", 0, 0, 0], ["Na", "2t", 0.5, 0.5, 0.2385], ["Tl", "1c", 0, 0, 0.5], ["Cl", "1e", 0, 0.5, 0], ["Cl", "1g", 0, 0.5, 0.5], ["Cl", "2s", 0.5, 0, 0.218]], "relaxed_in": "r²SCAN+rVV10", "starting_structure": "a calculated one from the Alexandria database"}, "values": {"electron_mass_mₑ": 0.63, "electron_masses_by_direction_mₑ": {"along a": 0.51, "along c": 0.58, "along b": 0.95}, "electron_density_of_states_mass_mₑ": 0.64, "effective_density_of_conduction_states_at_300_K_per_cm3": 1.3e+19, "conduction_bottom_at": "zone-boundary point k = (0.5, 0.5, 0)", "distance_to_the_next_conduction_band_eV": 1.08, "hole_mass_mₑ": 0.65, "hole_masses_by_direction_mₑ": {"along b": 0.28, "along c": 1.1, "along a": 8.3}, "hole_density_of_states_mass_mₑ": 1.8, "effective_density_of_valence_states_at_300_K_per_cm3": 6.1e+19, "valence_top_at": "near k = (0.14, 0.5, 0.5)", "distance_to_the_next_valence_band_eV": 1.93}, "ground_state": {"method": "r²SCAN+rVV10", "program": "dft", "energy_above_hull_meV_per_atom": 56, "magnetic_order": "none"}, "run_times": {"this_property": ["r²SCAN+rVV10 single point with band energies, 2 runs (8 atoms, 48 k-points): 10 s (bands at 1 k-point) and 13 s (bands at 60 k-points) on 4 vCPUs (Intel Xeon).", "r²SCAN+rVV10 single point with band energies, 5 runs (8 atoms, 48 k-points): from 6 s (bands at 250 k-points) to 12 s (bands at 320 k-points) on 16 vCPUs (Intel Xeon), summing to 48 s.", "BoltzTraP2, band interpolation and Boltzmann transport (8 atoms, 2 bands, 742 irreducible k-points): 24 s on 4 vCPUs (Intel Xeon).", "Together these used 16 vCPU-minutes."]}}